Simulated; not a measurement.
{"formula": "CsBaCr3F12", "space_group": "C2/c", "property": "effective masses", "method": {"name": "r²SCAN+U without spin–orbit coupling or phonons, as the bare bands' conductivity masses, averaged over each edge's carriers at 300 K", "program": "The DFT code and BoltzTraP2 26.3.1"}, "notes": ["A carrier's mass is the harmonic mean over directions.", "The distance to the next band is the least at one k-point, among the states within 0.1 eV of the edge.", "The masses are averaged over magnetic domains.", "A density-of-states mass is that of one band with both spins which would hold as many carriers.", "The moments are held in their order, which a real crystal may have lost at 300 K. Another order, even of nearly the same energy, can halve or double a heavy mass.", "Values are capped at 50 mₑ. A heavier mass is only rough, and the interpolation's noise can make it far too light.", "These masses can depend strongly on the U, and with the same U two codes differed by a quarter in one of our tests. Real carriers in such a crystal may hop as small polarons, which are left out.", "Coordinates of k are in the reciprocal axes of the conventional cell.", "The remaining notes are on the crystal's structure and ground state.", "In our tests on five chlorides and bromides, the gap in r²SCAN with a U was up to 1.5 eV too narrow. We have tested no fluoride, whose gap may be several eV too narrow.", "r²SCAN+U can choose the wrong magnetic order, or give one to a crystal that really has none."], "caution": "Some of these results are doubtful; see the notes after them.", "structure": {"cell": {"a": 17.181, "b": 9.883, "c": 14.988, "beta": 124.3}, "sites": [["Cs", "8f", 0.113, 0.1099, 0.4645], ["Ba", "8f", 0.1295, 0.3703, 0.0011], ["Cr", "8f", 0.0935, 0.1836, 0.7268], ["Cr", "8f", 0.0986, 0.4471, 0.2364], ["Cr", "8f", 0.2219, 0.1319, 0.2701], ["F", "4e", 0, 0.3901, 0.25], ["F", "4e", 0, 0.8765, 0.25], ["F", "8f", 0.0031, 0.1655, 0.5784], ["F", "8f", 0.0199, 0.4126, 0.0863], ["F", "8f", 0.0496, 0.3694, 0.7053], ["F", "8f", 0.1247, 0.0034, 0.2356], ["F", "8f", 0.1396, 0.2635, 0.2684], ["F", "8f", 0.1702, 0.1561, 0.1235], ["F", "8f", 0.1741, 0.4925, 0.3824], ["F", "8f", 0.1786, 0.2022, 0.8791], ["F", "8f", 0.1837, 0.2342, 0.6957], ["F", "8f", 0.197, 0.4861, 0.2155], ["F", "8f", 0.2237, 0.3939, 0.5817]], "relaxed_in": "r²SCAN+U (U = 1 eV on Cr)", "starting_structure": "a measured one from the Crystallography Open Database"}, "values": {"electron_mass_mₑ": 20, "electron_masses_by_direction_mₑ": {"along b": 13, "along a": 14, "normal to the ab plane": "over 50"}, "electron_density_of_states_mass_mₑ": 8.8, "effective_density_of_conduction_states_at_300_K_per_cm3": 6.6e+20, "conduction_bottom_at": "zone-boundary point k = (1, 0, 0)", "distance_to_the_next_conduction_band_of_its_spin_eV": 0.0, "distance_to_the_conduction_bottom_of_the_other_spin_eV": 0.08, "hole_mass_mₑ": "over 50", "hole_masses_by_direction_mₑ": {"at 2° from the normal to the ab plane": "over 50", "along b": "over 50", "at 2° from a": "over 50"}, "hole_density_of_states_mass_mₑ": 15, "effective_density_of_valence_states_at_300_K_per_cm3": 1.5e+21, "valence_top_at": "Γ", "distance_to_the_next_valence_band_of_its_spin_eV": 0.0, "distance_to_the_valence_top_of_the_other_spin_eV": 0.1}, "ground_state": {"method": "r²SCAN+U", "program": "dft", "energy_above_hull_meV_per_atom": 1, "magnetic_order": "ferrimagnetic", "kind_of_order_is_decided_in_this_method": false}, "notes_on_the_results": {"notes": ["Electrons, whose edge lies at the zone-boundary point k = (1, 0, 0): 12.6 mₑ along b, 13.6 along a and 8100 normal to the ab plane, with a harmonic mean of 19.6. Their density-of-states mass, that of one band with both spins which would hold as many carriers as all their valleys do, is 8.83 mₑ. Two bands of one spin meet at the edge, to within 5 meV. The other spin's edge lies about 0.08 eV higher.", "Holes, whose edge lies at Γ: 140 mₑ at 2° from the normal to the ab plane, 470 along b and 1800 at 2° from a, with a harmonic mean of 300. Their density-of-states mass, that of one band with both spins which would hold as many carriers as all their valleys do, is 15.0 mₑ. At the edge's own wavevector, the next band of its spin lies 0.02 eV lower. Among the states within 0.1 eV of the edge, that vertical distance falls to zero. The other spin's edge lies about 0.10 eV lower.", "The remaining notes are on the crystal's structure and ground state.", "The magnetic order is undecided, since the lowest states are too close to rank with confidence. Its opposed Cr moments are equal, as in an antiferromagnet, and it counts as ferrimagnetic only because no symmetry relates their sites.", "In its magnetic order, a distortion shifts atoms by up to 0.01 Å, which is averaged out in the structure that is given."], "on_the_method": {"known_error": "We have no test on magnets or on bands as narrow as its electrons' and holes', whose masses depend strongly on the functional and the U, and whose real carriers often hop as small polarons."}}, "run_times": {"this_property": ["r²SCAN+U single point with band energies, 7 runs (68 atoms, 48 k-points, spin-polarised): from 78 s (bands at 1 k-point) to 5.9 min (bands at 160 k-points) on 16 vCPUs, summing to 34 min.", "BoltzTraP2, band interpolation and Boltzmann transport (68 atoms, 36 bands, 122 irreducible k-points): 5 s on 4 vCPUs (Intel Xeon).", "Together these used 9.0 vCPU-hours."]}}